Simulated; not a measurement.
{"formula": "Rb2Hg3S4", "space_group": "Ibam", "property": "point defect", "of": {"defect": "interstitial S"}, "method": {"name": "DD-RSH-CAM supercell at one k-point, with the atoms held where r²SCAN+rVV10 left them after a search in PBEsol, and corrected for its size", "program": "VASP 6.6.1, with our DFT code for the band gap and the permittivities, and pydefect 0.10.1 for the correction"}, "notes": ["Charges from +2 to −2 were calculated, in a supercell of 54 atoms whose images lie 11.3 Å apart. There, at one mean-value k-point, away from Γ, VASP relaxed 16 defect structures with PBEsol, and then, with r²SCAN+rVV10, the best at each charge that the defect held. A relaxation stops, often at its first step in the second functional, once it is predicted to gain under 4 meV more in the first or 8 meV in the second, and that gain is counted. One that runs out of steps may have up to 50 meV left. The size correction (after Kumagai and Oba) uses a static permittivity of 9 to 28 by axis.", "Only its likeliest places were calculated, so a lower one may have been missed. Only the nearest neighbours are listed, so longer bonds may be left out.", "The remaining notes are on the crystal's structure and ground state.", "The gap in r²SCAN+rVV10 is typically 20 to 30% too narrow, by our tests."], "caution": "Some of these results are doubtful; see the notes after them.", "structure": {"cell": {"a": 6.2, "b": 11.28, "c": 14.029}, "sites": [["Rb", "8j", 0.2379, 0.3797, 0], ["Hg", "4a", 0, 0, 0.25], ["Hg", "8g", 0, 0.3435, 0.25], ["S", "16k", 0.2256, 0.1316, 0.1354]], "relaxed_in": "r²SCAN+rVV10", "starting_structure": "a calculated one from the Open Quantum Materials Database"}, "values": {"host_band_gap_eV": 3.39, "stable_charges": [2, 0, -2], "transition_levels": [{"charges": "+2/0", "above_valence_band_eV": 1.39, "below_conduction_band_eV": 2.0}, {"charges": "0/-2", "above_valence_band_eV": 3.0, "below_conduction_band_eV": 0.39}]}, "ground_state": {"method": "r²SCAN+rVV10", "program": "our DFT code", "energy_above_hull_meV_per_atom": 0, "magnetic_order": "none"}, "notes_on_the_results": {"notes": ["VASP then ran DD-RSH-CAM on six of the defect's structures and on the perfect cell, with the atoms held. Those are the states that were stable in r²SCAN or might become so, and the hybrid hasn't tested any other charge. The valence-band top is the perfect cell's highest level, moved by r²SCAN's step from its k-point to the true top, and the gap of 3.4 eV is DD-RSH-CAM's by our DFT code. These values leave out spin–orbit coupling, which hardly changes the ground state's gap. DD-RSH-CAM's share of exact exchange falls from 100% at short range to 20% at long range, which is the inverse of the crystal's electronic permittivity, and is half way between at 0.4 Å.", "As the Fermi level rises through the gap, the defect's charge goes from +2 to 0, then −2. (+2/0) lies 1.39 eV above the valence-band top and 2.00 eV below the conduction-band bottom. It takes more than one electron at once (negative U), and there the charge +1 lies 0.46 eV higher. (0/−2) lies 3.00 eV above the valence-band top and 0.39 eV below the conduction-band bottom. It takes more than one electron at once (negative U), and there the charge −1 lies 0.72 eV higher.", "Counting from the valence-band top, the study from r²SCAN+rVV10's energies, in HSE06's gap of 2.7 eV, has (+2/0) at 0.80 eV; (0/−2) at 2.50 eV. That puts (+2/0) 1.93 eV and (0/−2) 0.23 eV below HSE06's conduction-band bottom.", "At a charge of −2, it has 3 Hg at 2.42 to 2.71 Å and 1 Rb at 2.97 Å, and 2 S atoms have moved 1.0 Å away from it. At a charge of 0, it has 1 S at 2.06 Å and 1 Hg at 2.35 Å, and one S atom has moved 1.0 Å away from it. At a charge of +2, it has 2 S at 2.07 Å, and 2 S atoms have moved 0.7 to 0.8 Å off their sites.", "At a charge of +1, DD-RSH-CAM leaves a force of 1.0 eV/Å, net of any in the perfect cell, on an atom of a localised state that misses being stable by 0.46 eV, so that state might gain up to some tenths of an eV by relaxing."], "on_the_method": {"known_error": "This sort of defect wasn't checked systematically, but donors' levels deeper than 0.1 eV were 0.4 eV from measured ones on average, and anion vacancies' 0.2 eV."}}, "run_times": {"this_property": ["Our DFT code, r²SCAN DFPT permittivity and Born charges with their ground state (18 atoms, 45 k-points, further k-points of its own for the field's response): 66 s on 16 vCPUs (Intel Xeon).", "Our DFT code, RPA@r²SCAN dielectric matrix at one q-point with its ground state (18 atoms, 3 k-points, 2,047 empty bands, 150 eV screening cutoff): 3.7 min on 16 vCPUs (Intel Xeon).", "Our DFT code, DD-RSH-CAM single point (18 atoms, 24 k-points): 3.9 min on 16 vCPUs (Intel Xeon).", "Our DFT code, DD-RSH-CAM's screened stand-in single point with band energies (18 atoms, 24 k-points, bands at 2 k-points): 5.4 min on 16 vCPUs (Intel Xeon).", "Our DFT code, r²SCAN single point, 2 runs (18 atoms): 13 s (24 k-points) and 29 s (80 k-points) on 4 vCPUs (Intel Xeon).", "Our DFT code, r²SCAN single point with band energies, 2 runs (18 atoms, 24 k-points): 11 s (bands at 33 k-points) and 16 s (bands at 59 k-points) on 16 vCPUs (Intel Xeon).", "Our DFT code, r²SCAN single point with band energies (18 atoms, 45 k-points, bands at 4 k-points): 19 s on 4 vCPUs (Intel Xeon).", "Our DFT code, HSE06 single point with band energies (18 atoms, 24 k-points, bands at 2 k-points): 3.3 min on 16 vCPUs (Intel Xeon).", "Our DFT code, r²SCAN DFPT Γ-point phonons, permittivity and Born charges with their ground state (18 atoms, 45 k-points, further k-points of its own for the field's response): 2.4 min on 16 vCPUs (Intel Xeon).", "pydefect, finite-size charge corrections, 26 runs: 2 to 9 s each on 4 vCPUs (AMD EPYC), summing to 75 s.", "Its runs, timed or not, include those on the perfect crystal, and the semilocal search for the defect's structures."]}}